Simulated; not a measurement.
{"formula": "ZrTaAlC", "space_group": "P-6m2", "property": "electric field gradients and quadrupole couplings", "method": {"name": "r²SCAN", "program": "dft", "known_error": "In our tests on 74 crystals, 83 quadrupole couplings of various elements lay typically 10% from the measured ones, and within 25% four times in five, though small ones can be far off."}, "notes": ["The gradients are for atoms at rest. Vzz is the tensor's principal value of largest size. A coupling is the size of eQVzz/h, for the isotope's tabulated quadrupole moment Q (Stone, IAEA, INDC(NDS)-0833, 2021). A site's number counts its element's sites in the structure's order.", "Spin–orbit coupling is left out, which can move the gradients at and beside Ta. In our tests it moved some heavy elements' by next to nothing, and Bi's in Bi₂Se₃ by over half."], "caution": "Some of these results are doubtful; see the notes after them.", "values": {"sites": {"Zr": {"Vzz_1e21_V_per_m2": 3.86, "asymmetry": 0.0, "isotope": "91Zr", "quadrupole_coupling_size_MHz": 16.4, "highest_NQR_line_MHz": 4.93}, "Ta": {"Vzz_1e21_V_per_m2": 6.89, "asymmetry": 0.0, "isotope": "181Ta", "quadrupole_coupling_size_MHz": 528, "highest_NQR_line_MHz": 113}, "Al1": {"Vzz_1e21_V_per_m2": -4.35, "asymmetry": 0.0, "Vzz_axis": "along c", "isotope": "27Al", "quadrupole_coupling_size_MHz": 15.4, "highest_NQR_line_MHz": 4.63}, "Al2": {"Vzz_1e21_V_per_m2": -4.66, "asymmetry": 0.0, "Vzz_axis": "along c", "isotope": "27Al", "quadrupole_coupling_size_MHz": 16.5, "highest_NQR_line_MHz": 4.96}, "C": {"Vzz_1e21_V_per_m2": 0.12, "asymmetry": 0.0}}}, "structure": {"cell": {"a": 3.181, "c": 14.255}, "sites": [["Zr", "2g", 0, 0, 0.3323], ["Ta", "2h", "1/3", "2/3", 0.1538], ["Al", "1a", 0, 0, 0], ["Al", "1d", "1/3", "2/3", 0.5], ["C", "2i", "2/3", "1/3", 0.2376]], "relaxed_in": "r²SCAN", "starting_structure": "a calculated one from the Open Quantum Materials Database"}, "ground_state": {"method": "r²SCAN", "program": "dft", "energy_above_hull_meV_per_atom": 71, "magnetic_order": "none"}, "notes_on_the_results": {"notes": ["By Löwdin's projections, Al1's p orbital along the axis of Vzz holds 1.00 electrons, and the two across it 0.67 each on average; Al2's p orbital along the axis of Vzz holds 1.02 electrons, and the two across it 0.67 each on average. These counts move charge from anions to cations, so they compare only between sites with like neighbours, and to about 0.03 electron. In our tests such counts followed large changes of a gradient, but not always those of about 10%.", "At Zr, Ta and C, a coarser mesh of k-points may change the gradient by up to a quarter, or by 0.04 × 10²¹ V/m² where it is small."]}, "run_times": {"this_property": ["r²SCAN single point with electric field gradients (8 atoms, 4,056 k-points): 18 s on 16 vCPUs (Intel Xeon).", "r²SCAN single point with electric field gradients (8 atoms, 2,000 k-points): 29 s on 4 vCPUs (Intel Xeon).", "r²SCAN single point (8 atoms, 1,024 k-points): 30 s on 4 vCPUs (Intel Xeon).", "Together these used 8.7 vCPU-minutes."]}}